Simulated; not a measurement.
{"formula": "VSnSb", "space_group": "Fddd", "property": "plasma frequency and Fermi velocity", "method": {"name": "r²SCAN", "program": "The DFT code and BoltzTraP2 26.3.1", "known_error": "In our tests on 28 metals, its plasma frequencies missed the measured ones by 13% in the median and were mostly too high, most of all in the magnets Fe and FeSn, at 1.7 and 2.6 times the measured."}, "notes": ["BoltzTraP2 interpolated the bands from 176 irreducible k-points. The sums over the Fermi surface are at 300 K, without spin–orbit coupling. The plasma frequency is Drude's, unscreened. All electrons are taken to have one mean free path λ, which isn't calculated. Correlations that make electrons heavier are left out.", "These are the figures of the magnetic order that is given, and can change much with that order.", "The remaining notes are on the crystal's structure and ground state.", "r²SCAN puts grey tin, the reference for Sn, about 0.1 eV per atom too far below white tin, the metal (against the real difference in Mehl et al., arXiv:2010.07168). So a metal's formation energy can be about 0.1 eV too high for each Sn atom, as our fit to measured intermetallics also finds, with a wide scatter. That changes its energy above the hull only where elemental Sn is a competing phase.", "r²SCAN can give a metal moments that are too large, or that the real one lacks, and can choose the wrong order."], "values": {"plasma_frequency_eV": 1.96, "rms_fermi_velocity_1e5_m_per_s": 2.24, "resistivity_times_mean_free_path_1e-16_ohm_m2": 33.4, "lowest_plasma_frequency_eV": 1.51, "highest_plasma_frequency_eV": 2.52, "resistivity_times_mean_free_path_along_best_axis_1e-16_ohm_m2": 21.1, "resistivity_times_mean_free_path_along_worst_axis_1e-16_ohm_m2": 55.7}, "structure": {"origin_choice": 2, "cell": {"a": 5.372, "b": 9.464, "c": 19.139}, "sites": [["V", "16g", 0.125, 0.125, 0.2513], ["Sn", "16f", 0.125, 0.2912, 0.125], ["Sb", "16g", 0.125, 0.125, 0.5478]], "relaxed_in": "r²SCAN", "starting_structure": "a calculated one from the Open Quantum Materials Database"}, "ground_state": {"method": "r²SCAN", "program": "dft", "energy_above_hull_meV_per_atom": 91, "magnetic_order": "antiferromagnetic"}, "notes_on_the_results": {"notes": ["The plasma frequency is 2.52 eV along a, 1.69 along b and 1.51 along c, with a root mean square of 1.96. On their own k-mesh, these sums have 0.59 states per eV and atom at the Fermi level.", "The resistivity times λ is 21.1 × 10⁻¹⁶ Ω m² along a, 40.5 along b and 55.7 along c, with a harmonic mean of 33.4."]}, "run_times": {"this_property": ["r²SCAN single point with band energies, 3 runs (12 atoms, 384 k-points, spin-polarised): from 62 s (bands at 65 k-points) to 99 s (bands at 320 k-points) on 16 vCPUs, summing to 4.2 min.", "BoltzTraP2, band interpolation and Boltzmann transport, 2 runs (12 atoms, 10 bands): 3 s (65 irreducible k-points) and 3 s (176 irreducible k-points) on 4 vCPUs (AMD EPYC).", "Together these used 68 vCPU-minutes."]}}